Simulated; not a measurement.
{"formula": "BaPdP", "space_group": "P2_13", "property": "plasma frequency and Fermi velocity", "method": {"name": "r²SCAN", "program": "The DFT code and BoltzTraP2 26.3.1", "known_error": "In our tests on 28 metals, its plasma frequencies missed the measured ones by 13% in the median and were mostly too high, most of all in the magnets Fe and FeSn, at 1.7 and 2.6 times the measured."}, "notes": ["BoltzTraP2 interpolated the bands from 48 irreducible k-points. The sums over the Fermi surface are at 300 K, without spin–orbit coupling. The plasma frequency is Drude's, unscreened. All electrons are taken to have one mean free path λ, which isn't calculated. Correlations that make electrons heavier are left out."], "values": {"plasma_frequency_eV": 1.53, "rms_fermi_velocity_1e5_m_per_s": 2.73, "resistivity_times_mean_free_path_1e-16_ohm_m2": 62.6}, "structure": {"cell": {"a": 6.601}, "sites": [["Ba", "4a", 0.1112, 0.1112, 0.1112], ["Pd", "4a", 0.4009, 0.4009, 0.4009], ["P", "4a", 0.8326, 0.8326, 0.8326]], "relaxed_in": "r²SCAN", "starting_structure": "a calculated one from the Open Quantum Materials Database"}, "ground_state": {"method": "r²SCAN", "program": "dft", "energy_above_hull_meV_per_atom": 0, "magnetic_order": "none"}, "notes_on_the_results": {"notes": ["On their own k-mesh, these sums have 0.29 states per eV and atom at the Fermi level."]}, "run_times": {"this_property": ["r²SCAN single point with band energies (12 atoms, 250 k-points, bands at 22 k-points): 18 s on 4 vCPUs (AMD EPYC).", "r²SCAN single point with band energies, 2 runs (12 atoms, 250 k-points): 10 s (bands at 48 k-points) and 33 s (bands at 320 k-points) on 16 vCPUs (AMD EPYC).", "BoltzTraP2, band interpolation and Boltzmann transport, 2 runs (12 atoms, 4 bands): 3 s (22 irreducible k-points) and 3 s (48 irreducible k-points) on 4 vCPUs (AMD EPYC).", "Together these used 13 vCPU-minutes."]}}